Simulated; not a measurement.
{"formula": "Ag2HgSiS4", "space_group": "I-42m", "property": "effective masses", "method": {"name": "r²SCAN without spin–orbit coupling or phonons, as the bare bands' conductivity masses, averaged over each edge's carriers at 300 K", "program": "The DFT code and BoltzTraP2 26.3.1"}, "notes": ["A carrier's mass is the harmonic mean over directions.", "The distance to the next band is the least at one k-point, among the states within 0.1 eV of the edge.", "Values are capped at 50 mₑ. A heavier mass is only rough, and the interpolation's noise can make it far too light.", "Coordinates of k are in the reciprocal axes of the conventional cell.", "The remaining notes are on the crystal's structure and ground state.", "r²SCAN puts Cu's and Ag's filled d levels too high, so such a compound's gap is typically 0.6 to 1.1 eV too narrow, and can close."], "caution": "Some of these results are doubtful; see the notes after them.", "values": {"electron_mass_mₑ": 0.21, "electron_masses_by_direction_mₑ": {"in the ab plane": 0.18, "along c": 0.3}, "electron_density_of_states_mass_mₑ": 0.2, "effective_density_of_conduction_states_at_300_K_per_cm3": 2.3e+18, "conduction_bottom_at": "Γ", "distance_to_the_next_conduction_band_eV": 2.22, "hole_mass_mₑ": 1.1, "hole_masses_by_direction_mₑ": {"in the ab plane": 0.74, "along c": "over 50"}, "hole_density_of_states_mass_mₑ": 3.0, "effective_density_of_valence_states_at_300_K_per_cm3": 1.3e+20, "valence_top_at": "zone-boundary point k = (0.5, 0.5, 0.5)", "distance_to_the_next_valence_band_eV": 0.48}, "structure": {"cell": {"a": 5.566, "c": 11.575}, "sites": [["Ag", "4d", 0, 0.5, 0.25], ["Hg", "2a", 0, 0, 0], ["Si", "2b", 0, 0, 0.5], ["S", "8i", 0.2155, 0.2155, 0.3873]], "relaxed_in": "r²SCAN", "starting_structure": "a calculated one, made by putting other elements into a structure from the Materials Project or the Crystallography Open Database and relaxing it with the learned potential PET-OMat"}, "ground_state": {"method": "r²SCAN", "program": "dft", "energy_above_hull_meV_per_atom": 10, "magnetic_order": "none"}, "notes_on_the_results": {"notes": ["Holes, whose edge lies at the zone-boundary point k = (0.5, 0.5, 0.5): 0.74 mₑ in the ab plane and 210 along c, with a harmonic mean of 1.11. Their density-of-states mass, with all bands and valleys, is 3.03 mₑ. At the edge's own wavevector, the next band lies 0.68 eV lower. Among the states within 0.1 eV of the edge, that vertical distance falls to about 0.48 eV.", "The gap of these bands, 0.81 eV, is well under HSE06's with spin–orbit coupling, 1.53, so a light band's mass is probably too light.", "The remaining notes are on the crystal's structure and ground state.", "The crystal lies 10 meV per atom above another structure of this formula, one built by analogy with a form of Cu₂HgSiS₄, in space group Pmn2_1."], "on_the_method": {"known_error": "These bands' gap is far from HSE06's, which our tests don't cover, and a light band's mass can then be off by a factor of two or more."}}, "run_times": {"this_property": ["r²SCAN single point with band energies, 2 runs (8 atoms, 147 k-points): 9 s (bands at 38 k-points) and 10 s (bands at 54 k-points) on 4 vCPUs (AMD EPYC).", "r²SCAN single point with band energies, 4 runs (8 atoms, 147 k-points): from 9 s (bands at 188 k-points) to 19 s (bands at 320 k-points) on 16 vCPUs, summing to 53 s.", "BoltzTraP2, band interpolation and Boltzmann transport (8 atoms, 3 bands, 482 irreducible k-points): 15 s on 4 vCPUs (AMD EPYC).", "Together these used 16 vCPU-minutes."]}}